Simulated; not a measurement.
{"formula": "BaLaGaO4", "space_group": "P2_12_12_1", "property": "band gap under pressure", "method": {"name": "r²SCAN, from cells of slightly less and more volume with the shape and atoms relaxed, at 0 K", "program": "dft", "known_error": "In our tests of r²SCAN on nine mostly stiff crystals without moments, the gap's dE/d ln V was on average 1.0 eV from the measured one and its dE/dP 7 meV per GPa, though a soft crystal's error per GPa can be many times that."}, "notes": ["The remaining notes are on the crystal's structure and ground state.", "The gap in r²SCAN is typically 20 to 30% too narrow, by our tests."], "caution": "Some of these results are doubtful; see the notes after them.", "structure": {"cell": {"a": 5.913, "b": 7.264, "c": 10.011}, "sites": [["Ba", "4a", 0.0096, 0.0812, 0.4206], ["La", "4a", 0.0146, 0.2469, 0.7997], ["Ga", "4a", 0.0143, 0.5317, 0.4158], ["O", "4a", 0.0016, 0.4007, 0.5746], ["O", "4a", 0.1474, 0.7516, 0.4633], ["O", "4a", 0.2416, 0.4421, 0.3044], ["O", "4a", 0.2456, 0.9879, 0.1808]], "relaxed_in": "r²SCAN", "starting_structure": "a measured one from the Crystallography Open Database"}, "values": {"gap_slope_with_pressure_meV_per_GPa": null, "gap_slope_with_log_volume_eV": null, "least_direct_gap_slope_with_log_volume_eV": null, "hydrostatic_bulk_modulus_GPa": 106}, "ground_state": {"method": "r²SCAN", "program": "dft", "energy_above_hull_meV_per_atom": 0, "band_gap_eV": 4.73, "magnetic_order": "none"}, "notes_on_the_results": {"notes": ["With 2% less and more volume (steps of 0.02 in ln V), and the shape and atoms relaxed, the pressure changes by +2.21 and −2.02 GPa, which is a bulk modulus of 106 GPa. Each 1% of volume changes a by 0.32%, b by 0.45% and c by 0.22%.", "The r²SCAN gap changes by +38 meV when squeezed and by −56 meV when stretched. Those make no single slope. The squeezed side alone gives a dE/d ln V of −1.92 eV and the stretched side −2.82, and neither counts as a result.", "The least direct gap changes by +38 meV when squeezed and by −56 meV when stretched. Those make no single slope. The squeezed side alone gives a dE/d ln V of −1.92 eV and the stretched side −2.82, and neither counts as a result."]}, "run_times": {"this_property": ["r²SCAN relaxation in a fixed cell, 6 runs (28 atoms, 90 k-points): from 23 s (1 step) to 69 s (5 steps) on 16 vCPUs (AMD EPYC), summing to 5.2 min.", "r²SCAN single point with band energies, 3 runs (28 atoms, 24 k-points): from 18 s (bands at 29 k-points) to 33 s (bands at 53 k-points) on 16 vCPUs (AMD EPYC), summing to 78 s.", "Together these used 1.7 vCPU-hours."]}}